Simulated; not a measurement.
{"formula": "Ni2MnTe6", "space_group": "C2/m", "property": "Bader charges", "method": {"name": "r²SCAN+rVV10, with Bader's analysis of the density", "program": "our DFT code", "known_error": "In our tests on over 100 crystals, our DFT code's and VASP's mean charges of an element differed by 0.01 e in the median, and by about 0.3 e at most, in perchlorates, where our DFT code's match a calculation with all the electrons."}, "notes": ["Sites are numbered by element in the order of the structure's list, and are given only where an element's atoms differ by 0.05 e or more.", "A Bader charge is not an oxidation state: in a salt it's usually smaller, and in an alloy it also counts how the atoms share the space.", "Our own script averages the atoms' charges, and gives any maximum of the density on a bond between two like atoms of a non-metal or metalloid to those atoms.", "Electrons between the atoms, as in an electride, count as an atom's unless the density has a maximum there.", "The values leave out spin–orbit coupling.", "The remaining notes are on the crystal's structure and ground state.", "r²SCAN+rVV10 can give a metal moments that are too large, or that the real one lacks, and can choose the wrong order."], "caution": "The crystal's structure or ground state is in some doubt; see the notes after the results.", "values": {"mean_charges_e": {"Ni": 0.09, "Mn": 0.84, "Te": -0.17}, "charges_of_unlike_sites_e": {"Te1": -0.2, "Te2": 0.02, "Te3": -0.32}, "mean_basin_volumes_Å3": {"Ni": 12.2, "Mn": 12.2, "Te": 31.2}}, "structure": {"cell": {"a": 12.096, "b": 3.794, "c": 10.676, "beta": 114.11}, "sites": [["Ni", "4i", 0.333, 0, 0.6653], ["Mn", "2a", 0, 0, 0], ["Te", "4i", 0.009, 0, 0.257], ["Te", "4i", 0.3213, 0, 0.4214], ["Te", "4i", 0.3268, 0, 0.9042]], "relaxed_in": "r²SCAN+rVV10", "starting_structure": "a calculated one from the Alexandria database"}, "ground_state": {"method": "r²SCAN+rVV10", "program": "our DFT code", "energy_above_hull_meV_per_atom": 37, "magnetic_order": "antiferromagnetic", "kind_of_order_is_decided_in_this_method": false}, "notes_on_the_results": {"notes": ["The remaining notes are on the crystal's structure and ground state.", "Started from a learned potential's guess instead, DFT relaxes the crystal into another form, with space group C2/m and 24.02 Å³ per atom, which is 7 meV per atom lower, and which the energy above the hull doesn't count.", "The magnetic order is undecided, since the lowest states are too close to rank with confidence."]}, "run_times": {"this_property": ["Our DFT code, r²SCAN+rVV10 single point with Bader charges (18 atoms, 320 k-points, spin-polarised): 2.6 min on 16 vCPUs (AMD EPYC)."]}}